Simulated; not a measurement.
{"formula": "BaSnSi3O9", "space_group": "P-6c2", "property": "point defect", "of": {"defect": "Sb on Sn's site"}, "method": {"name": "DD-RSH-CAM supercell at one k-point, with the atoms held where r²SCAN left them after a search in PBEsol, and corrected for its size", "program": "VASP 6.6.1, with our DFT code for the band gap and the permittivities, and pydefect 0.10.1 for the correction", "known_error": "Seventeen donors' levels were 0.19 eV from measured ones on average, but the six deeper than 0.1 eV were 0.4 off and the worst 1.7."}, "notes": ["Charges from +1 to −1 were calculated, in a supercell of 84 atoms whose images lie 9.9 Å apart. There, at one mean-value k-point, away from Γ, VASP relaxed ten defect structures with PBEsol, and then, with r²SCAN, the best at each charge that the defect held. A relaxation stops, often at its first step in the second functional, once it is predicted to gain under 4 meV more in the first or 8 meV in the second, and that gain is counted. One that runs out of steps may have up to 50 meV left. The size correction (after Kumagai and Oba) uses a static permittivity of 7.2 to 8.1 by axis.", "VASP then ran DD-RSH-CAM on three of the defect's structures and on the perfect cell, with the atoms held. Those are the states that were stable in r²SCAN or might become so, and the hybrid hasn't tested any other charge. The valence-band top is the perfect cell's highest level, moved by r²SCAN's step from its k-point to the true top, and the gap of 8.3 eV is DD-RSH-CAM's by our DFT code. These values leave out spin–orbit coupling, which hardly changes the ground state's gap. DD-RSH-CAM's share of exact exchange falls from 100% at short range to 36% at long range, which is the inverse of the crystal's electronic permittivity, and is half way between at 0.3 Å.", "Only the nearest neighbours are listed, so longer bonds may be left out.", "In our tests on nine oxides of Zn, Cd or main-group metals, DD-RSH-CAM's gap was always wider than the measured one, by 0.7 eV on average. So this gap may be too wide, and levels may lie nearer one edge or both than is given.", "The remaining notes are on the crystal's structure and ground state.", "The gap in r²SCAN is typically 20 to 30% too narrow, by our tests."], "values": {"host_band_gap_eV": 8.32, "stable_charges": [1, -1], "transition_levels": [{"charges": "+1/-1", "above_valence_band_eV": 6.56, "below_conduction_band_eV": 1.76}]}, "structure": {"cell": {"a": 6.753, "c": 9.888}, "sites": [["Ba", "2a", 0, 0, 0], ["Sn", "2c", "1/3", "2/3", 0], ["Si", "6k", 0.4479, 0.0503, 0.25], ["O", "6k", 0.4173, 0.2774, 0.25], ["O", "12l", 0.0873, 0.41, 0.1144]], "relaxed_in": "r²SCAN", "starting_structure": "a measured one from the Crystallography Open Database"}, "ground_state": {"method": "r²SCAN", "program": "our DFT code", "energy_above_hull_meV_per_atom": 0, "magnetic_order": "none"}, "notes_on_the_results": {"notes": ["As the Fermi level rises through the gap, the defect's charge goes from +1 to −1. (+1/−1) lies 6.56 eV above the valence-band top and 1.76 eV below the conduction-band bottom. It takes more than one electron at once (negative U), and there the charge 0 lies 0.37 eV higher.", "Counting from the valence-band top, the study from r²SCAN's energies, in HSE06's gap of 5.8 eV, has (+1/−1) at 4.36 eV. That puts (+1/−1) 1.44 eV below HSE06's conduction-band bottom.", "At a charge of +1, it has 6 O at 1.96 Å, where Sn had 6 O at 2.04 Å. At a charge of −1, it has 6 O at 2.24 Å, where Sn had 6 O at 2.04 Å."]}, "run_times": {"this_property": ["Our DFT code, r²SCAN DFPT permittivity and Born charges with their ground state (28 atoms, 48 k-points, further k-points of its own for the field's response): 22 s on 16 vCPUs (Intel Xeon).", "Our DFT code, RPA@r²SCAN dielectric matrix at one q-point with its ground state (28 atoms, 4 k-points, 1,629 empty bands, 150 eV screening cutoff): 53 s on 16 vCPUs (AMD EPYC).", "Our DFT code, DD-RSH-CAM single point (28 atoms, 18 k-points): 62 s on 16 vCPUs (AMD EPYC).", "Our DFT code, DD-RSH-CAM's screened stand-in single point with band energies (28 atoms, 18 k-points, bands at 1 k-point): 2.2 min on 16 vCPUs (Intel Xeon).", "Our DFT code, r²SCAN single point (28 atoms, 48 k-points): 6 s on 16 vCPUs (AMD EPYC).", "Our DFT code, HSE06 single point with band energies (28 atoms, 18 k-points, bands at 1 k-point): 85 s on 16 vCPUs (AMD EPYC).", "Our DFT code, r²SCAN single point with band energies (28 atoms, 75 k-points, bands at 4 k-points): 21 s on 4 vCPUs (AMD EPYC).", "Our DFT code, r²SCAN DFPT Γ-point phonons, permittivity and Born charges with their ground state (28 atoms, 48 k-points, further k-points of its own for the field's response): 3.0 min on 4 vCPUs (AMD EPYC 9R45).", "pydefect, finite-size charge corrections, 11 runs: 2 to 4 s each on 4 vCPUs, summing to 34 s.", "Its runs, timed or not, include those on the perfect crystal, and the semilocal search for the defect's structures."]}}